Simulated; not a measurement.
{"material": "amorphous SiO₂/largely crystalline HfO₂ with an oxide layer of 75% Pb and 25% Sc", "family": "dipole layers between amorphous silica and largely crystalline hafnia", "design": {"dopant": "Sc", "codopant": "Pb", "share": 75}, "added_cations_1e14_per_cm2": {"Pb": 5.44, "Sc": 1.81}, "method": "Learned potentials made this structure. NEP89 quenched the two films, and PET-MAD relaxed them, and then, with every mass set to 25 u, melted the middle of the stack at 5000 K, held it at 3200 K for 4.5 ps, cooled it to 1400 K in 9 ps and then to 100 K, and relaxed it. r²SCAN at 500 eV (PAW, Γ point, dipole correction) then relaxed it for up to 12 steps, towards 0.12 eV/Å. Atoms tagged 0 stayed where the potentials put them, and those tagged 2 moved as one body. The undoped stacks' and crystalline oxides' values were calculated beforehand in the DFT code, with the same PAW files. A threshold shift is the vacuum step of a blank, which is the same stack with a layer of HfO₂, less this stack's.", "check_against_measurements": "This method missed its check: for six elements, differences between mean shifts were 0.32 V off, where 0.25 was allowed and predicting no change gives 0.44. That supports a large change's direction, and not its size. The other quantities are unchecked. No measured shift was compared for Pb. Measured with Sc alone, in other stacks: −0.05 V for a whole film of its oxide, with fixed charge taken out (Adachi et al., ECS Transactions 11(4), 157, 2007).", "limits": "There is no silicon channel, gate metal or fixed charge, and the layer was put at the interface by hand. The potentials have no explicit long-range electrostatics. PET-MAD's energies favour large dipoles more than r²SCAN's do, so it probably exaggerates differences between layers. The slab's free faces can set its gap. The melt's height is fixed by an assumed volume for each oxide, which the added thickness mostly repeats.", "note": "This is one small glass. Its step scatters from glass to glass by 0.6 to 1.2 V, depending on the layer, so only the mean of many is a prediction. A state's shares are as the DFT code divides it among the atoms, and another division would give other shares.", "zero_of_the_shifts": "The blank only adds HfO₂ to HfO₂, which should shift nothing, yet its vacuum step lies 0.26 ± 0.05 V from that of the stack with no layer, for an unknown cause. So the zero of these shifts is unsure by about that much, and those from the blank were mostly more negative than the measured ones.", "threshold_shift_of_all_cells_V": {"mean": -0.781, "standard_error": 0.069, "cells": 127, "mean_from_the_stack_with_no_layer": -0.507}, "r2SCAN": {"vacuum_step_hafnia_less_silica_eV": -1.261, "slab_gap_eV": 3.766, "highest_filled_state_shares": {"Si": 0.01, "O": 0.69, "Hf": 0.02, "Sc": 0.01, "Pb": 0.28}, "lowest_empty_state_shares": {"Si": 0.01, "O": 0.41, "Hf": 0.03, "Sc": 0.03, "Pb": 0.51}, "threshold_shift_V": -0.112, "largest_force_left_eV_per_angstrom": 1.559, "dopants": {"Pb": {"effective_coordination_number": 3.29, "oxygen_bond_angstrom": 2.36, "share_of_its_oxygens_on_Si": 0.53, "share_of_its_oxygens_on_Hf": 0.53}, "Sc": {"effective_coordination_number": 4.84, "oxygen_bond_angstrom": 2.033, "share_of_its_oxygens_on_Si": 0.3, "share_of_its_oxygens_on_Hf": 0.6}}, "Si_O_Si_bridges": 42, "oxygens_on_one_Si": 12, "O_O_bonds": 0}, "structure_from_the_learned_potentials": {"cell_angstrom": [10.5, 10.5, 29.0], "elements": "Si Si Si O Si O Si O O O O Si Si Si Si O O Si O Si Si O O Si O Si O O Si O O Si O Si O Si Si O Si Si Si O O O O O O O O Si O O O O Si O O O O O O O O O O O O O O O O O O Hf Hf O O O O O O O O O Hf O O O O O O O O Hf O O O Hf O Hf O O Hf O Hf Hf Hf O O O Hf O O Hf Hf O O Hf O O Hf Hf O O O Hf Hf O O Hf Hf O Hf O O O O Hf Hf O O Hf O O O O Sc Pb O Pb O Pb Pb O O O O Pb O Sc Pb", "tags": "10111100011101110101110110100110100001000111000001010100100100000101011121111211211122212221211122121122112222222211222211212111121121211212122111111111111111111", "positions_angstrom": [[2.978, 7.129, 11.093], [4.583, 10.281, 5.981], [5.568, 6.03, 10.835], [9.506, 10.316, 11.896], [8.73, 0.118, 16.945], [8.268, 4.044, 9.951], [7.96, 3.932, 8.367], [3.571, 0.845, 5.223], [2.392, 4.998, 7.485], [3.242, 0.584, 9.79], [5.884, 6.921, 9.516], [8.379, 6.694, 11.772], [2.43, 1.911, 5.74], [5.387, 1.178, 12.594], [4.492, 3.114, 10.271], [0.823, 1.316, 10.6], [4.439, 0.126, 7.584], [1.42, 2.752, 11.136], [9.932, 1.533, 7.239], [9.279, 3.949, 11.209], [10.193, 0.162, 10.486], [4.455, 6.772, 11.749], [4.771, 2.489, 8.762], [3.265, 10.256, 11.224], [5.286, 2.31, 11.42], [3.667, 1.329, 8.386], [3.092, 6.422, 9.618], [2.744, 3.464, 5.312], [8.448, 7.494, 6.538], [6.899, 0.698, 12.934], [1.867, 6.841, 18.35], [3.612, 7.319, 6.268], [1.803, 6.609, 12.032], [7.721, 10.218, 5.8], [0.664, 5.128, 5.619], [2.115, 6.365, 8.317], [6.062, 6.389, 8.007], [8.863, 2.893, 12.292], [2.249, 4.91, 5.86], [8.604, 1.15, 8.093], [9.87, 1.815, 5.636], [5.073, 4.593, 10.341], [0.095, 9.252, 9.732], [8.915, 7.286, 10.328], [9.361, 3.34, 5.298], [0.924, 1.578, 5.171], [7.606, 2.42, 7.908], [9.434, 7.773, 7.816], [8.337, 8.736, 5.497], [10.068, 7.756, 9.276], [4.711, 6.505, 7.146], [4.8, 10.316, 11.83], [7.852, 10.403, 7.412], [4.58, 8.662, 20.197], [9.651, 4.77, 6.042], [9.295, 4.494, 7.614], [0.7, 6.623, 9.086], [6.132, 10.405, 5.454], [3.072, 6.178, 5.212], [9.395, 5.421, 12.057], [4.128, 8.732, 5.682], [7.008, 7.414, 7.232], [8.808, 6.131, 5.707], [6.715, 4.896, 7.996], [2.352, 7.602, 7.278], [9.664, 1.403, 16.769], [8.712, 0.802, 5.056], [2.894, 8.73, 10.882], [2.51, 1.845, 7.367], [8.962, 0.821, 9.612], [6.944, 5.931, 11.656], [0.307, 3.829, 10.644], [8.679, 1.654, 23.87], [3.329, 6.862, 19.832], [8.47, 10.436, 19.869], [4.511, 1.659, 13.851], [4.684, 0.016, 18.357], [8.648, 3.405, 21.916], [2.865, 3.134, 10.491], [9.916, 3.607, 18.189], [0.994, 8.64, 23.944], [0.607, 8.308, 16.477], [7.188, 3.222, 18.166], [2.033, 5.103, 20.186], [4.803, 5.143, 22.4], [8.682, 8.647, 23.88], [8.646, 10.394, 21.924], [1.55, 2.988, 12.761], [5.923, 3.396, 22.104], [3.433, 1.647, 23.882], [8.651, 6.905, 21.915], [4.508, 1.659, 20.316], [0.678, 6.899, 22.115], [3.194, 3.412, 19.762], [4.608, 3.257, 18.308], [9.812, 5.158, 20.29], [3.434, 8.638, 23.87], [7.392, 6.896, 23.497], [9.047, 6.105, 15.399], [10.058, 5.151, 22.402], [2.113, 8.702, 20.044], [4.543, 5.077, 20.26], [7.387, 3.4, 23.496], [3.399, 6.876, 21.922], [8.406, 6.986, 19.848], [3.18, 10.445, 19.764], [10.059, 8.646, 22.413], [3.393, 10.4, 21.926], [3.394, 3.387, 21.917], [3.432, 5.134, 23.876], [10.059, 1.648, 22.409], [0.992, 1.649, 23.939], [0.989, 5.148, 23.934], [7.39, 10.398, 23.504], [5.661, 8.634, 18.274], [9.735, 6.883, 18.267], [0.671, 3.398, 22.118], [2.143, 10.394, 23.514], [6.243, 8.644, 23.928], [0.672, 10.396, 22.13], [8.558, 3.362, 19.704], [9.163, 7.75, 16.383], [6.238, 5.147, 23.926], [6.221, 5.231, 16.44], [8.679, 5.155, 23.867], [0.998, 1.92, 17.639], [5.858, 1.699, 18.706], [4.632, 8.584, 16.49], [7.221, 1.581, 20.148], [2.142, 6.89, 23.507], [0.676, 5.184, 18.736], [1.925, 3.729, 18.006], [4.802, 1.648, 22.406], [9.864, 8.654, 20.299], [6.24, 1.653, 23.929], [9.731, 1.598, 20.152], [7.372, 5.324, 19.616], [4.81, 8.642, 22.404], [0.719, 8.564, 18.595], [5.918, 10.397, 22.12], [7.277, 8.687, 19.74], [2.143, 3.394, 23.505], [5.924, 6.892, 22.106], [1.859, 1.678, 15.855], [1.813, 10.263, 17.986], [7.327, 0.35, 17.808], [2.556, 1.666, 13.946], [0.823, 5.375, 13.461], [7.263, 7.782, 17.234], [5.993, 7.164, 15.309], [8.227, 7.883, 12.806], [9.029, 1.177, 13.64], [2.602, 9.508, 15.919], [2.396, 0.34, 12.459], [4.821, 6.812, 18.445], [9.492, 9.748, 18.14], [2.061, 1.684, 19.516], [8.029, 4.105, 15.959], [8.598, 9.646, 15.673], [5.775, 4.958, 18.404], [7.34, 9.494, 11.403]]}, "structure_after_r2SCAN": {"cell_angstrom": [10.5, 10.5, 29.0], "elements": "Si Si Si O Si O Si O O O O Si Si Si Si O O Si O Si Si O O Si O Si O O Si O O Si O Si O Si Si O Si Si Si O O O O O O O O Si O O O O Si O O O O O O O O O O O O O O O O O O Hf Hf O O O O O O O O O Hf O O O O O O O O Hf O O O Hf O Hf O O Hf O Hf Hf Hf O O O Hf O O Hf Hf O O Hf O O Hf Hf O O O Hf Hf O O Hf Hf O Hf O O O O Hf Hf O O Hf O O O O Sc Pb O Pb O Pb Pb O O O O Pb O Sc Pb", "tags": "10111100011101110101110110100110100001000111000001010100100100000101011121111211211122212221211122121122112222222211222211212111121121211212122111111111111111111", "positions_angstrom": [[3.023, 7.088, 11.11], [4.583, 10.281, 5.981], [5.631, 6.016, 10.81], [9.688, 10.054, 11.782], [8.404, -0.376, 16.088], [8.272, 3.998, 9.94], [7.96, 3.932, 8.367], [3.571, 0.845, 5.223], [2.392, 4.998, 7.485], [3.321, 0.542, 9.783], [5.905, 6.93, 9.51], [8.55, 6.504, 11.685], [2.43, 1.911, 5.74], [5.539, 1.216, 12.586], [4.559, 3.109, 10.262], [0.925, 1.179, 10.522], [4.439, 0.126, 7.584], [1.473, 2.64, 11.006], [9.932, 1.533, 7.239], [9.415, 3.778, 11.056], [10.272, 0.059, 10.37], [4.503, 6.693, 11.736], [4.771, 2.489, 8.762], [3.436, 10.226, 11.204], [5.369, 2.336, 11.408], [3.667, 1.329, 8.386], [3.095, 6.417, 9.613], [2.744, 3.464, 5.312], [8.448, 7.494, 6.538], [7.05, 0.874, 12.981], [1.695, 6.357, 17.413], [3.612, 7.319, 6.268], [1.866, 6.629, 12.098], [7.721, 10.218, 5.8], [0.664, 5.128, 5.619], [2.115, 6.365, 8.317], [6.062, 6.389, 8.007], [9.005, 2.721, 12.137], [2.249, 4.91, 5.86], [8.604, 1.15, 8.093], [9.87, 1.815, 5.636], [5.126, 4.586, 10.328], [0.22, 9.212, 9.559], [8.973, 7.308, 10.344], [9.361, 3.34, 5.298], [0.924, 1.578, 5.171], [7.606, 2.42, 7.908], [9.434, 7.773, 7.816], [8.337, 8.736, 5.497], [10.103, 7.725, 9.245], [4.711, 6.505, 7.146], [4.968, 10.355, 11.804], [7.852, 10.403, 7.412], [4.398, 8.2, 19.285], [9.651, 4.77, 6.042], [9.295, 4.494, 7.614], [0.695, 6.56, 9.071], [6.132, 10.405, 5.454], [3.072, 6.178, 5.212], [9.57, 5.233, 11.826], [4.128, 8.732, 5.682], [7.008, 7.414, 7.232], [8.808, 6.131, 5.707], [6.715, 4.896, 7.996], [2.352, 7.602, 7.278], [9.326, 0.936, 16.093], [8.712, 0.802, 5.056], [3.053, 8.702, 10.914], [2.51, 1.845, 7.367], [9.011, 0.778, 9.594], [7.038, 5.923, 11.606], [0.371, 3.637, 10.379], [8.543, 1.16, 22.959], [3.157, 6.377, 18.917], [8.252, 9.898, 18.961], [4.652, 1.695, 13.829], [4.424, -0.458, 17.441], [8.513, 2.911, 21.005], [2.946, 3.063, 10.477], [9.708, 3.144, 17.339], [0.859, 8.146, 23.033], [0.387, 7.81, 15.567], [6.976, 2.746, 17.269], [1.878, 4.664, 19.306], [4.668, 4.648, 21.489], [8.547, 8.152, 22.969], [8.51, 9.9, 21.013], [1.522, 2.856, 12.635], [5.788, 2.902, 21.193], [3.298, 1.153, 22.971], [8.516, 6.41, 21.003], [4.378, 1.186, 19.4], [0.543, 6.405, 21.204], [3.027, 2.953, 18.883], [4.388, 2.781, 17.375], [9.644, 4.675, 19.41], [3.299, 8.143, 22.959], [7.257, 6.402, 22.585], [9.185, 5.375, 14.915], [9.923, 4.656, 21.49], [1.928, 8.155, 19.166], [4.39, 4.584, 19.347], [7.252, 2.906, 22.585], [3.264, 6.382, 21.011], [8.227, 6.483, 18.971], [2.976, 9.925, 18.888], [9.923, 8.151, 21.502], [3.258, 9.905, 21.014], [3.259, 2.893, 21.005], [3.297, 4.639, 22.965], [9.924, 1.154, 21.497], [0.857, 1.154, 23.027], [0.854, 4.654, 23.023], [7.255, 9.904, 22.593], [5.46, 8.191, 17.342], [9.566, 6.374, 17.444], [0.536, 2.904, 21.207], [2.008, 9.9, 22.602], [6.108, 8.149, 23.017], [0.537, 9.901, 21.219], [8.33, 2.866, 18.798], [8.926, 7.279, 15.402], [6.102, 4.653, 23.014], [5.977, 4.755, 15.535], [8.544, 4.66, 22.956], [0.635, 1.428, 17.164], [5.626, 1.219, 17.766], [4.377, 8.132, 15.608], [7.071, 1.081, 19.199], [2.007, 6.396, 22.596], [0.482, 4.738, 17.877], [1.69, 3.198, 17.24], [4.667, 1.153, 21.495], [9.676, 8.186, 19.393], [6.105, 1.159, 23.018], [9.614, 1.061, 19.097], [7.208, 4.806, 18.726], [4.675, 8.148, 21.492], [0.512, 8.051, 17.722], [5.783, 9.903, 21.208], [7.08, 8.172, 18.838], [2.007, 2.9, 22.594], [5.789, 6.398, 21.194], [1.593, 1.237, 15.352], [1.506, 9.792, 17.247], [6.994, -0.219, 16.904], [2.708, 1.686, 13.835], [0.842, 5.232, 13.536], [7.066, 7.332, 16.269], [5.672, 6.698, 14.439], [8.634, 7.434, 12.959], [9.737, 1.081, 13.45], [2.315, 9.05, 15.01], [2.554, 0.31, 12.432], [4.672, 6.347, 17.552], [9.191, 9.145, 17.175], [1.879, 1.204, 18.845], [7.746, 3.556, 15.062], [8.32, 9.323, 14.709], [5.591, 4.471, 17.504], [7.471, 9.417, 11.97]]}, "run_times": ["melt and quench of 2 cells with the learned potential PET-MAD, 64 runs (161 atoms): 2,574 to 8,389 s each on 4 vCPUs (AMD EPYC, Intel Xeon).", "r²SCAN relaxation, 128 runs (161 atoms): 114 to 1,259 s each on 16 vCPUs (AMD EPYC, Intel Xeon).", "HSE06 single point, 4 runs (161 atoms): 429 to 962 s each on 16 vCPUs (AMD EPYC, Intel Xeon)."]}